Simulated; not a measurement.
{"formula": "Cu4(PO4)3", "space_group": "P-1", "property": "refractive index and optical absorption", "method": {"name": "r²SCAN by independent particles, moved to HSE06's gap, without excitons, local fields, phonons or spin–orbit coupling", "program": "dft", "known_error": "We have no test on magnets, and in our tests on 54 other crystals with direct gaps over 1.2 eV, it missed the refractive index measured below the gap by 3% on average."}, "notes": ["HSE06 can hold up moments and open a false gap in a compound of more than divalent copper that is really a metal.", "The onsets share the error of HSE06's gap. In our tests on nine magnetic oxides of copper, HSE06's gap was always wider than the measured one, by 1.4 eV on average.", "The remaining notes are on the crystal's structure and ground state.", "r²SCAN can choose the wrong magnetic order, or give one to a crystal that really has none."], "caution": "Some of these results are doubtful; see the notes after them.", "values": {"refractive_index_at_long_wavelengths": 2.23, "electronic_permittivity": 4.98, "refractive_index_at_589_nm": 2.11, "refractive_index_at_589_nm_by_polarisation": {"nearly perpendicular to the ab plane": 1.69, "at 24° from b": 2.35, "at 25° from a": 2.26}, "birefringence_at_long_wavelengths": 0.607, "birefringence_at_589_nm": 0.659, "abbe_number": null, "onset_of_direct_absorption_at_1_per_μm_eV": 1.52, "onset_above_band_gap_eV": 0.0, "onset_of_direct_absorption_at_10_per_μm_eV": 1.62, "direct_absorption_at_589_nm_per_μm": 17, "efficiency_of_an_ideal_solar_cell_0.5_μm_thick_by_direct_absorption_percent": 31.5}, "structure": {"cell": {"a": 7.514, "b": 7.739, "c": 9.42, "alpha": 111.25, "beta": 112.07, "gamma": 89.75}, "sites": [["Cu", "2i", 0.0256, 0.3076, 0.4958], ["Cu", "2i", 0.239, 0.0231, 0.9119], ["Cu", "2i", 0.2878, 0.4413, 0.9641], ["Cu", "2i", 0.3443, 0.1856, 0.3592], ["P", "2i", 0.0003, 0.7329, 0.9072], ["P", "2i", 0.3, 0.0402, 0.6201], ["P", "2i", 0.3825, 0.6439, 0.7493], ["O", "2i", 0.0597, 0.5406, 0.8826], ["O", "2i", 0.0927, 0.2454, 0.2595], ["O", "2i", 0.1442, 0.2459, 1.0035], ["O", "2i", 0.1528, 0.8641, 0.512], ["O", "2i", 0.1763, 0.5583, 0.6144], ["O", "2i", 0.1716, 0.8975, 0.0222], ["O", "2i", 0.2569, 0.1857, 0.5365], ["O", "2i", 0.2757, 0.1473, 0.7882], ["O", "2i", 0.3921, 0.8541, 0.849], ["O", "2i", 0.4414, 0.543, 0.8736], ["O", "2i", 0.4672, 0.3713, 0.3232], ["O", "2i", 0.5068, 0.0075, 0.6511]], "relaxed_in": "r²SCAN", "starting_structure": "a calculated one from the Alexandria database"}, "ground_state": {"method": "r²SCAN", "program": "dft", "energy_above_hull_meV_per_atom": 59, "magnetic_order": "antiferromagnetic"}, "notes_on_the_results": {"notes": ["Every transition is moved up by 1.12 eV, which makes the least direct gap 1.52 eV, as in HSE06. That is also its band gap.", "The transition across r²SCAN's least direct gap is forbidden or nearly so: its Kane energy 2|p|²/m is under 0.01 eV. No transition at that point up to 3.0 eV higher has a mean Kane energy of 1 eV.", "Some polarisation reaches 1 per μm at 1.52 eV, and at 1.62 eV all of them do, a spread of 0.10 eV. The first polarisation lies at 30° from c and the last at 39° from a, 82° apart.", "Up to 9 eV, the mean ε₂, smoothed by 0.1 eV, has peaks of 5.0 at 1.8 eV and 3.8 at 2.8 eV.", "Light of 589 nm lies above the direct gap, so the index there is the real part of a complex one, which we haven't tested and which can change fast with the wavelength. The mean index doesn't rise from 656 nm to 486, where it is 2.37 and 2.11, so it has no Abbe number.", "Sunlight (AM1.5G) offers 28.5 mA/cm² above the band gap of 1.52 eV, of which a film 500 nm thick on a mirror, with no reflection at its front, absorbs 28.1. With only the radiative loss of a perfect absorber with that gap, a film's efficiency would be 31.5%. That is as uncertain as the absorption near the edge.", "The shift exceeds the gap that it corrects, so the strength of the absorption near the edge is uncertain. Where that absorption is strong, the index is uncertain too, even at long wavelengths. In a magnet one shift for all transitions is crude, and those within an ion's own shell, which colour many such crystals, are missing. Local fields, which are strong in a molecule or a molecular ion, would lower the index most along its bonds, and can halve the birefringence.", "The remaining notes are on the crystal's structure and ground state.", "The crystal's relaxation moved far from the starting structure.", "Another structure of this formula, one from the Materials Project in space group C2/c, lies 12 meV per atom below the crystal.", "Without a U, the gap in r²SCAN of a compound with moments on an open d shell can be several times too narrow."]}, "run_times": {"this_property": ["HSE06 single point with band energies (76 atoms, 9 k-points, bands at 3 k-points, spin-polarised): 6.0 min on 32 vCPUs (Intel Xeon).", "r²SCAN single point with independent-particle optics (76 atoms, 48 k-points, 24-point k-mesh for the optics, 534 bands, k·p interpolation between the k-points, spin-polarised): 4.7 min on 16 vCPUs (AMD EPYC).", "r²SCAN single point with independent-particle optics (76 atoms, 48 k-points, 1 k-point for the optics, 85 empty bands, spin-polarised): 8.5 min on 16 vCPUs (AMD EPYC).", "Together these used 6.7 vCPU-hours."]}}